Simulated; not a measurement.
{"formula": "K2Cd(SeO4)2·2H2O", "space_group": "P-1", "property": "elastic stiffness", "method": {"name": "r²SCAN, from the stresses under strains of about 1% with the atoms relaxed, at 0 K", "program": "dft", "known_error": "In our tests of r²SCAN on semiconductors and insulators without moments, the bulk modulus was typically 6% from the measured one (167 crystals), and the shear modulus 4%, mostly too high (57)."}, "notes": ["The constants are the independent ones, in Voigt's notation, with x along a and y in the plane of a and b.", "The first three moduli are a polycrystal's, as Hill's means of Reuss's and Voigt's bounds, and they give the sound speeds and the Debye temperature. The hydrostatic bulk modulus is a single crystal's, in the limit of zero pressure. The minimum conductivity is Cahill's estimate of what vibrations alone would carry in the same solid fully disordered, at high temperature, and isn't the crystal's.", "An elastically stable crystal can still have unstable vibrations.", "The remaining notes are on the crystal's structure and ground state.", "The gap in r²SCAN is typically 20 to 30% too narrow, by our tests."], "structure": {"cell": {"a": 6.593, "b": 7.529, "c": 11.42, "alpha": 72.03, "beta": 74.6, "gamma": 69.99}, "sites": [["K", "2i", 0.1993, 0.2502, 0.0977], ["K", "2i", 0.2677, 0.7337, 0.4228], ["Cd", "2i", 0.2489, 0.0297, 0.7515], ["H", "2i", 0.1758, 0.4271, 0.7099], ["H", "2i", 0.3053, 0.6297, 0.8413], ["H", "2i", 0.3456, 0.6887, 0.6972], ["H", "2i", 0.3641, 0.3357, 0.7918], ["Se", "2i", 0.2614, 0.769, 0.0749], ["Se", "2i", 0.2621, 0.235, 0.4162], ["O", "2i", 0.043, 0.4009, 0.3721], ["O", "2i", 0.1244, 0.8757, 0.1916], ["O", "2i", 0.1221, 0.6501, 0.0463], ["O", "2i", 0.1867, 0.0918, 0.5523], ["O", "2i", 0.2357, 0.7191, 0.7716], ["O", "2i", 0.3082, 0.32, 0.7248], ["O", "2i", 0.316, 0.9432, 0.9512], ["O", "2i", 0.3758, 0.0962, 0.3142], ["O", "2i", 0.4402, 0.3365, 0.426], ["O", "2i", 0.4984, 0.6251, 0.1129]], "relaxed_in": "r²SCAN", "starting_structure": "a measured one from the Crystallography Open Database"}, "values": {"bulk_modulus_GPa": 34.5, "shear_modulus_GPa": 14.5, "young_modulus_GPa": 38.1, "poisson_ratio": 0.32, "elastically_stable": true, "elastic_constants_GPa": {"C11": 53.6, "C12": 20.3, "C13": 39.7, "C22": 52.4, "C23": 17.1, "C33": 69.8, "C44": 11.7, "C55": 23.4, "C66": 12.7, "C14": 4.6, "C15": 0.8, "C16": -6.3, "C24": -0.4, "C25": -1.4, "C26": -1.3, "C34": 3.6, "C35": 2.3, "C36": -11.0, "C45": -4.1, "C46": -0.1, "C56": 2.0}, "density_g_per_cm3": 3.42, "hydrostatic_bulk_modulus_GPa": 32.3, "bulk_modulus_bounds_GPa": [32.3, 36.7], "shear_modulus_bounds_GPa": [12.8, 16.1], "universal_anisotropy_index": 1.4, "bulk_over_shear_modulus": 2.38, "young_moduli_along_x_y_z_GPa": [27.9, 43.6, 36.4], "linear_compressibilities_along_x_y_z_per_TPa": [10.1, 12.8, 8.06], "longitudinal_sound_speed_km_per_s": 3.97, "transverse_sound_speed_km_per_s": 2.06, "mean_sound_speed_km_per_s": 2.3, "debye_temperature_K": 291, "minimum_lattice_thermal_conductivity_W_per_m_K": 0.81}, "ground_state": {"method": "r²SCAN", "program": "dft", "energy_above_hull_meV_per_atom": 0, "magnetic_order": "none"}, "run_times": {"this_property": ["r²SCAN relaxation in a fixed cell for the elastic constants, 10 runs (38 atoms, 48 k-points): from 28 s to 84 s (both of those: 6 steps) on 16 vCPUs, summing to 8.3 min.", "r²SCAN relaxation in a fixed cell for the elastic constants, 3 runs (38 atoms, 48 k-points): from 4 s (4 steps) to 5 s (7 steps) on one H100 GPU, summing to 15 s.", "Together these used 2.2 vCPU-hours and 15 s of an H100."]}}